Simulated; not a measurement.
{"formula": "ThPS", "space_group": "P4/nmm", "property": "orbital make-up of the electronic states", "method": {"name": "r²SCAN, with Löwdin's projections of the states", "program": "our DFT code", "known_error": "In our tests on 61 crystals, our DFT code and VASP agreed within 0.05 eV on a centre and 1 point on a share nine times in ten, but another choice of orbitals often changes a share by 10 to 60% of itself, and typically moves a centre by 0.1 eV, or by 0.3 for an early metal's d and 0.7 for a metal's p."}, "notes": ["Our DFT code projects the states on free atoms' orbitals, made orthogonal by Löwdin's method, and our own script averages over energy, so counts and shares are approximate.", "A shell's centre is the mean energy of the middle 80% of its filled states, over all its element's atoms, and its marks are the means around their 10% and 90% points. Its count includes its share of the bonds, so a formally empty shell has one too.", "Energies are from the Fermi level, and states are counted down to −12 eV, or −17 for Th 6d, P 3p and S 3p. A shell may have gaps between its marks, so its centre is a mean and needn't be a level. Weight in a distant band can pull a mark far out, and the centre too.", "Densities of states are of both spins, and are converged to about 5%, except beside narrow peaks and in dips. Those at the Fermi level are averaged over about 0.1 eV, so beside a steep edge they take in its tail.", "The rest of the states lies in shells that aren't named, such as most elements' outer s, or in no orbital, as between the atoms. Most metals' empty p shells aren't projected on, so their neighbours' counts and shares take in part of that weight.", "The d shell of Th is wide enough to take in part of the neighbours' states, so its weight in the filled states and at the Fermi level can be too high.", "The f shell of Th is empty in the free atom, so its count is mixed in from other states, and its weight in the filled states and at the Fermi level depends much on the projection.", "These states are calculated without spin–orbit coupling, which would split Th 5f and Th 6d.", "The remaining notes are on the crystal's structure and ground state.", "A real form can lie above another if it is made at high pressure or temperature. DFT can also misrank two forms, as r²SCAN puts rutile above anatase, and hcp Co above bcc."], "caution": "The crystal's structure or ground state is in some doubt; see the notes after the results.", "structure": {"origin_choice": 2, "cell": {"a": 3.972, "c": 8.223}, "sites": [["Th", "2c", 0.25, 0.25, 0.266], ["P", "2a", 0.75, 0.25, 0], ["S", "2c", 0.25, 0.25, 0.6316]], "relaxed_in": "r²SCAN", "starting_structure": "a calculated one from the Materials Project"}, "values": {"filled_shells": {"Th 6d": {"electrons_per_atom": 2.4, "centre_eV": null, "lower_mark_eV": null, "upper_mark_eV": -1.9}, "Th 5f": {"electrons_per_atom": 0.7, "centre_eV": -2.88, "lower_mark_eV": -5.6, "upper_mark_eV": -0.3}, "P 3p": {"electrons_per_atom": 3.4, "centre_eV": -3.46, "lower_mark_eV": -6.5, "upper_mark_eV": -1.4}, "S 3p": {"electrons_per_atom": 4.5, "centre_eV": -4.54, "lower_mark_eV": -5.9, "upper_mark_eV": -3.1}}, "states_at_the_fermi_level_per_eV_per_atom": 0.31, "mean_states_per_eV_per_atom_in_ranges_from_the_fermi_level": {"−1.5 to 0 eV": 0.19, "−0.3 to 0 eV": 0.23, "0 to 0.3 eV": 0.32, "0 to 1.5 eV": 0.84}, "shares_at_the_fermi_level_percent": {"Th 5f": 32, "Th 6d": 29, "P 3p": 27, "S 3p": 3, "the rest": 8}, "states_at_the_fermi_level_per_eV_per_atom_of_its_element": {"Th 6d": 0.28, "Th 5f": 0.3, "P 3p": 0.25, "S 3p": 0.032}}, "ground_state": {"method": "r²SCAN", "program": "our DFT code", "energy_above_hull_meV_per_atom": 30, "magnetic_order": "none"}, "notes_on_the_results": {"notes": ["Part of Th 6d lies far down, among the s bands, which pull its lower mark down to −12.2 eV, and can pull its centre too, which comes out at −5.12 eV, so neither is given as a value.", "Within 1.5 eV of the Fermi level the density of states, per eV and atom and averaged over about 0.1 eV, is highest (2.19) at the upper end of that range. Within 1.5 eV of the Fermi level it is lowest (0.15) at −1.25 eV.", "The remaining notes are on the crystal's structure and ground state.", "Another structure of this formula, one built by analogy with a form of PaPS, in space group I4/mmm, lies 9 meV per atom below the crystal."]}, "run_times": {"this_property": ["Our DFT code, r²SCAN single point with density of states (6 atoms, 405 k-points, 2,312-point k-mesh for the density of states): 25 s on 4 vCPUs (AMD EPYC)."]}}